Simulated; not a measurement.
{"formula": "Zr3BN", "space_group": "Cmcm", "property": "electric field gradients and quadrupole couplings", "method": {"name": "r²SCAN", "program": "dft", "known_error": "In our tests on 74 crystals, 83 quadrupole couplings of various elements lay typically 10% from the measured ones, and within 25% four times in five, though small ones can be far off."}, "notes": ["The gradients are for atoms at rest. Vzz is the tensor's principal value of largest size. A coupling is the size of eQVzz/h, for the isotope's tabulated quadrupole moment Q (Stone, IAEA, INDC(NDS)-0833, 2021). A site's number counts its element's sites in the structure's order."], "caution": "Some of these results are doubtful; see the notes after them.", "structure": {"cell": {"a": 3.355, "b": 10.717, "c": 8.361}, "sites": [["Zr", "4c", 0, 0.0771, 0.25], ["Zr", "8f", 0, 0.3643, 0.0673], ["B", "4c", 0, 0.7413, 0.25], ["N", "4a", 0, 0, 0]], "relaxed_in": "r²SCAN", "starting_structure": "a calculated one from the Alexandria database"}, "values": {"sites": {"Zr1": {"Vzz_1e21_V_per_m2": 4.01, "asymmetry": 0.52, "isotope": "91Zr", "quadrupole_coupling_size_MHz": 17.1, "highest_NQR_line_MHz": 4.89}, "Zr2": {"Vzz_1e21_V_per_m2": 6.6, "asymmetry": 0.45, "isotope": "91Zr", "quadrupole_coupling_size_MHz": 28.1, "highest_NQR_line_MHz": 8.12}, "B": {"Vzz_1e21_V_per_m2": -0.33, "asymmetry": 0.97, "Vzz_axis": "along a", "isotope": "11B", "quadrupole_coupling_size_MHz": 0.321, "highest_NQR_line_MHz": 0.184}, "N": {"Vzz_1e21_V_per_m2": -0.84, "asymmetry": 0.14, "isotope": "14N", "quadrupole_coupling_size_MHz": 0.416, "highest_NQR_line_MHz": 0.326}}}, "ground_state": {"method": "r²SCAN", "program": "dft", "energy_above_hull_meV_per_atom": 74, "magnetic_order": "none"}, "notes_on_the_results": {"notes": ["By Löwdin's projections, B's p orbital along the axis of Vzz holds 0.91 electrons, and the two across it 0.92 each on average. These counts move charge from anions to cations, so they compare only between sites with like neighbours, and to about 0.03 electron. In our tests an imbalance of under 0.2 electron followed the gradient poorly.", "At Zr1, Zr2 and N, a coarser mesh of k-points may change the gradient by up to a quarter, or by 0.04 × 10²¹ V/m² where it is small.", "Where the asymmetry is near 1, Vzz's sign and axis say little."]}, "run_times": {"this_property": ["r²SCAN single point with electric field gradients, 2 runs (10 atoms): 11 s (1,280 k-points) and 18 s (2,688 k-points) on 16 vCPUs (AMD EPYC).", "r²SCAN single point (10 atoms, 600 k-points): 27 s on 4 vCPUs (AMD EPYC).", "Together these used 9.5 vCPU-minutes."]}}